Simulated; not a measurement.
{"formula": "Cs3Ge2Br4Cl3", "space_group": "Imm2", "property": "effective masses", "method": {"name": "r²SCAN+rVV10 without spin–orbit coupling or phonons, as the bare bands' conductivity masses, averaged over each edge's carriers at 300 K", "program": "The DFT code and BoltzTraP2 26.3.1", "known_error": "In our tests against HSE06 with spin–orbit coupling, r²SCAN's mean masses were 8% off for the electrons of 12 semiconductors and 13% off for the holes of nine, which were mostly too light."}, "notes": ["A carrier's mass is the harmonic mean over directions.", "The distance to the next band is the least at one k-point, among the states within 0.1 eV of the edge.", "Values are capped at 50 mₑ. A heavier mass is only rough, and the interpolation's noise can make it far too light.", "Coordinates of k are in the reciprocal axes of the conventional cell.", "The remaining notes are on the crystal's structure and ground state.", "The gap of a halide in r²SCAN+rVV10 is typically 25 to 35% too narrow, by our tests."], "values": {"electron_mass_mₑ": 0.23, "electron_masses_by_direction_mₑ": {"along c": 0.081, "along a": 1.1, "along b": "over 50"}, "electron_density_of_states_mass_mₑ": 0.95, "effective_density_of_conduction_states_at_300_K_per_cm3": 2.3e+19, "conduction_bottom_at": "zone-boundary point k = (0.5, 0, 0.5)", "distance_to_the_next_conduction_band_eV": 0.06, "hole_mass_mₑ": 0.2, "hole_masses_by_direction_mₑ": {"along c": 0.12, "along a": 0.15, "along b": "over 50"}, "hole_density_of_states_mass_mₑ": 0.54, "effective_density_of_valence_states_at_300_K_per_cm3": 9.9e+18, "valence_top_at": "zone-boundary point k = (0.5, 0, 0.5)", "distance_to_the_next_valence_band_eV": 0.46}, "structure": {"cell": {"a": 5.264, "b": 28.224, "c": 5.496}, "sites": [["Cs", "2a", 0, 0, 0], ["Cs", "4d", 0, 0.18, -0.0026], ["Ge", "4d", 0, 0.4056, 0.9926], ["Br", "4d", 0, 0.307, -0.0034], ["Br", "4d", 0, 0.4084, 0.5216], ["Cl", "2b", 0, 0.5, 0.0067], ["Cl", "4d", 0, 0.0931, 0.5029]], "relaxed_in": "r²SCAN+rVV10", "starting_structure": "a calculated one from the Alexandria database"}, "ground_state": {"method": "r²SCAN+rVV10", "program": "dft", "energy_above_hull_meV_per_atom": 14, "magnetic_order": "none"}, "notes_on_the_results": {"notes": ["Electrons, whose edge lies at the zone-boundary point k = (0.5, 0, 0.5): 0.081 mₑ along c, 1.10 along a and 220 along b, with a harmonic mean of 0.23. Their density-of-states mass, with all bands and valleys, is 0.95 mₑ. At the edge's own wavevector, the next band lies 0.13 eV higher. Among the states within 0.1 eV of the edge, that vertical distance falls to about 0.06 eV.", "Holes, whose edge lies at the zone-boundary point k = (0.5, 0, 0.5): 0.12 mₑ along c, 0.15 along a and 19000 along b, with a harmonic mean of 0.20. Their density-of-states mass, with all bands and valleys, is 0.54 mₑ. At the edge's own wavevector, the next band lies 0.48 eV lower. Among the states within 0.1 eV of the edge, that vertical distance falls to about 0.46 eV."]}, "run_times": {"this_property": ["r²SCAN+rVV10 single point with band energies, 6 runs (12 atoms, 25 k-points): from 12 s (bands at 33 k-points) to 34 s (bands at 320 k-points) on 16 vCPUs (Intel Xeon), summing to 2.4 min.", "r²SCAN+rVV10 single point with band energies (12 atoms, 25 k-points, bands at 2 k-points): 11 s on 4 vCPUs (Intel Xeon).", "BoltzTraP2, band interpolation and Boltzmann transport (12 atoms, 6 bands, 584 irreducible k-points): 9 s on 4 vCPUs (AMD EPYC).", "Together these used 39 vCPU-minutes."]}}